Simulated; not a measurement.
{"series": "Permittivity and gap: perovskite SrTiO₃ with n times 1 Ba for Sr, with its cations in a quasi-random order, as a (001) film at −3% biaxial strain", "what_changes": "the share", "about": "These values are gathered from the members' own records, and the series may have further members that aren't given here. A pair of members is compared in the methods that have both. The methods disagree on it if two put it in opposite orders, each by more than any stated margin, and it's otherwise too close to tell if one is within that margin. Signs are counted likewise. A percentage is null where the mean size is within the margin. Agreement between methods doesn't show that they're right.", "quantities": [{"quantity": "1000 over the static permittivity normal to the film", "methods_and_checks": [{"for": ["n = 0"], "about": "DFT in VASP at 0 K, in small ordered cells, from structures that the learned potential PET-MAD proposed. Each functional has its own relaxations. A ferroelectric cell's permittivity is that of one frozen domain. So a dopant or strain that makes it more polar can lower it here, and yet raise it at room temperature, by bringing the Curie point nearer. No such permittivity has a check against measurements. Of the checks against measurements that bear on such cells, r²SCAN+rVV10 passed 2 and missed 3, as the members' records say. Undoped SrTiO₃ is slightly ferroelectric here in r²SCAN+rVV10 and PBEsol, but not in the LDA, so a change that undoes this can raise its permittivity. The real crystal isn't polar even when cold, because of its ions' quantum motion, which is left out here."}, {"for": ["n = 1 in 4 formula units, Sr₃BaTi₄O₁₂", "n = 4 in 8 formula units, Sr₄Ba₄Ti₈O₂₄"], "about": "DFT in VASP at 0 K, in small ordered cells, from structures that the learned potential PET-MAD proposed. Each functional has its own relaxations. A ferroelectric cell's permittivity is that of one frozen domain. So a dopant or strain that makes it more polar can lower it here, and yet raise it at room temperature, by bringing the Curie point nearer. No such permittivity has a check against measurements. Of the checks against measurements that bear on such cells, r²SCAN+rVV10 passed 2 and missed 4, as the members' records say. It missed the check of changes with doping and alloying. A doped cell is one arrangement in one shape of cell, either of which can decide the sign of a change. Undoped SrTiO₃ is slightly ferroelectric here in r²SCAN+rVV10 and PBEsol, but not in the LDA, so a change that undoes this can raise its permittivity. The real crystal isn't polar even when cold, because of its ions' quantum motion, which is left out here."}], "members": [{"member": "n = 0", "note": "By formal charges, its ions' shifts give a polarisation in µC/cm² of 20.6 in r²SCAN+rVV10, 21 in PBEsol and 17 in the LDA. Its own record lists a doubt.", "r²SCAN+rVV10": 27.1, "PBEsol": 27.2, "LDA": 20.9}, {"member": "n = 1 in 4 formula units, Sr₃BaTi₄O₁₂", "note": "By formal charges, its ions' shifts give a polarisation in µC/cm² of 27.2 in r²SCAN+rVV10, 27.2 in PBEsol and 22.3 in the LDA. Its own record lists a doubt.", "r²SCAN+rVV10": 28.8, "PBEsol": 27.9, "LDA": 25.9}, {"member": "n = 4 in 8 formula units, Sr₄Ba₄Ti₈O₂₄", "note": "As the cell repeats, its added Ba atoms form an endless network of sites under 4 Å apart. By formal charges, its ions' shifts give a polarisation in µC/cm² of 34.1 in r²SCAN+rVV10, 37.3 in PBEsol and 32.9 in the LDA. Its own record lists a doubt.", "r²SCAN+rVV10": 44.4, "PBEsol": 43.5, "LDA": 37.7}], "agreement": {"margin": 0.5, "all methods": {"on_each_member's_sign": {"agree": 3, "disagree": 0}, "on_each_pair's_order": {"agree": 3, "disagree": 0}}, "PBEsol against r²SCAN+rVV10": {"on_each_member's_sign": {"agree": 3, "disagree": 0}, "on_each_pair's_order": {"agree": 3, "disagree": 0}, "mean_difference": -0.567, "mean_absolute_difference_as_percent_of_the_mean_size": 1.9, "mean_absolute_difference_in_changes_between_members_as_percent_of_their_mean_size": 5.8}, "LDA against r²SCAN+rVV10": {"on_each_member's_sign": {"agree": 3, "disagree": 0}, "on_each_pair's_order": {"agree": 3, "disagree": 0}, "mean_difference": -5.27, "mean_absolute_difference_as_percent_of_the_mean_size": 15.8, "mean_absolute_difference_in_changes_between_members_as_percent_of_their_mean_size": 22.0}}}, {"quantity": "1000 over the mean static permittivity", "methods_and_checks": [{"for": ["n = 0"], "about": "DFT in VASP at 0 K, in small ordered cells, from structures that the learned potential PET-MAD proposed. Each functional has its own relaxations. A ferroelectric cell's permittivity is that of one frozen domain. So a dopant or strain that makes it more polar can lower it here, and yet raise it at room temperature, by bringing the Curie point nearer. No such permittivity has a check against measurements. Of the checks against measurements that bear on such cells, r²SCAN+rVV10 passed 2 and missed 3, as the members' records say. Undoped SrTiO₃ is slightly ferroelectric here in r²SCAN+rVV10 and PBEsol, but not in the LDA, so a change that undoes this can raise its permittivity. The real crystal isn't polar even when cold, because of its ions' quantum motion, which is left out here."}, {"for": ["n = 1 in 4 formula units, Sr₃BaTi₄O₁₂", "n = 4 in 8 formula units, Sr₄Ba₄Ti₈O₂₄"], "about": "DFT in VASP at 0 K, in small ordered cells, from structures that the learned potential PET-MAD proposed. Each functional has its own relaxations. A ferroelectric cell's permittivity is that of one frozen domain. So a dopant or strain that makes it more polar can lower it here, and yet raise it at room temperature, by bringing the Curie point nearer. No such permittivity has a check against measurements. Of the checks against measurements that bear on such cells, r²SCAN+rVV10 passed 2 and missed 4, as the members' records say. It missed the check of changes with doping and alloying. A doped cell is one arrangement in one shape of cell, either of which can decide the sign of a change. Undoped SrTiO₃ is slightly ferroelectric here in r²SCAN+rVV10 and PBEsol, but not in the LDA, so a change that undoes this can raise its permittivity. The real crystal isn't polar even when cold, because of its ions' quantum motion, which is left out here."}], "members": [{"member": "n = 0", "note": "By formal charges, its ions' shifts give a polarisation in µC/cm² of 20.6 in r²SCAN+rVV10, 21 in PBEsol and 17 in the LDA. Its own record lists a doubt.", "r²SCAN+rVV10": 16.8, "PBEsol": 15.1, "LDA": 16.4}, {"member": "n = 1 in 4 formula units, Sr₃BaTi₄O₁₂", "note": "By formal charges, its ions' shifts give a polarisation in µC/cm² of 27.2 in r²SCAN+rVV10, 27.2 in PBEsol and 22.3 in the LDA. Its own record lists a doubt.", "r²SCAN+rVV10": 17.2, "PBEsol": 14.9, "LDA": 17.0}, {"member": "n = 4 in 8 formula units, Sr₄Ba₄Ti₈O₂₄", "note": "As the cell repeats, its added Ba atoms form an endless network of sites under 4 Å apart. By formal charges, its ions' shifts give a polarisation in µC/cm² of 34.1 in r²SCAN+rVV10, 37.3 in PBEsol and 32.9 in the LDA. Its own record lists a doubt.", "r²SCAN+rVV10": 20.8, "PBEsol": 20.4, "LDA": 21.7}], "agreement": {"margin": 0.4, "all methods": {"on_each_member's_sign": {"agree": 3, "disagree": 0}, "on_each_pair's_order": {"agree": 2, "disagree": 0, "too_close_to_tell": 1}}, "PBEsol against r²SCAN+rVV10": {"on_each_member's_sign": {"agree": 3, "disagree": 0}, "on_each_pair's_order": {"agree": 2, "disagree": 0, "too_close_to_tell": 1}, "mean_difference": -1.47, "mean_absolute_difference_as_percent_of_the_mean_size": 8.0, "mean_absolute_difference_in_changes_between_members_as_percent_of_their_mean_size": 47.5}, "LDA against r²SCAN+rVV10": {"on_each_member's_sign": {"agree": 3, "disagree": 0}, "on_each_pair's_order": {"agree": 2, "disagree": 0, "too_close_to_tell": 1}, "mean_difference": 0.1, "mean_absolute_difference_as_percent_of_the_mean_size": 2.7, "mean_absolute_difference_in_changes_between_members_as_percent_of_their_mean_size": 32.5}}}, {"quantity": "the permittivity between fields of ±1 MV/cm normal to the film", "methods_and_checks": [{"for": ["n = 0"], "about": "DFT in VASP at 0 K, in small ordered cells, from structures that the learned potential PET-MAD proposed. Each functional has its own relaxations. Of the checks against measurements that bear on such cells, r²SCAN+rVV10 passed none and missed 1, as the members' records say."}, {"for": ["n = 1 in 4 formula units, Sr₃BaTi₄O₁₂", "n = 4 in 8 formula units, Sr₄Ba₄Ti₈O₂₄"], "about": "DFT in VASP at 0 K, in small ordered cells, from structures that the learned potential PET-MAD proposed. Each functional has its own relaxations. Of the checks against measurements that bear on such cells, r²SCAN+rVV10 passed none and missed 1, as the members' records say. A doped cell is one arrangement in one shape of cell, either of which can decide the sign of a change."}], "members": [{"member": "n = 0", "note": "Its own record lists a doubt.", "r²SCAN+rVV10": 37.4, "PBEsol": 36.8, "LDA": 50.6}, {"member": "n = 1 in 4 formula units, Sr₃BaTi₄O₁₂", "note": "Its own record lists a doubt.", "r²SCAN+rVV10": 34.7, "PBEsol": 36.3, "LDA": 39.2}, {"member": "n = 4 in 8 formula units, Sr₄Ba₄Ti₈O₂₄", "note": "As the cell repeats, its added Ba atoms form an endless network of sites under 4 Å apart. Its own record lists a doubt.", "r²SCAN+rVV10": 22.5, "PBEsol": 23.0, "LDA": 26.7}], "agreement": {"margin": 1.1, "all methods": {"on_each_member's_sign": {"agree": 3, "disagree": 0}, "on_each_pair's_order": {"agree": 2, "disagree": 0, "too_close_to_tell": 1}}, "PBEsol against r²SCAN+rVV10": {"on_each_member's_sign": {"agree": 3, "disagree": 0}, "on_each_pair's_order": {"agree": 2, "disagree": 0, "too_close_to_tell": 1}, "mean_difference": 0.5, "mean_absolute_difference_as_percent_of_the_mean_size": 2.9, "mean_absolute_difference_in_changes_between_members_as_percent_of_their_mean_size": 14.8}, "LDA against r²SCAN+rVV10": {"on_each_member's_sign": {"agree": 3, "disagree": 0}, "on_each_pair's_order": {"agree": 3, "disagree": 0}, "mean_difference": 7.3, "mean_absolute_difference_as_percent_of_the_mean_size": 23.2, "mean_absolute_difference_in_changes_between_members_as_percent_of_their_mean_size": 60.4}}}, {"quantity": "the gap, in eV", "methods_and_checks": [{"for": ["n = 0"], "about": "DFT in VASP at 0 K, in small ordered cells, from structures that the learned potential PET-MAD proposed. Each functional has its own relaxations, but for the hybrids and any G₀W₀, which are on the r²SCAN+rVV10 structures. Of the checks against measurements that bear on such cells, HSE06 passed 1 and missed none, as the members' records say."}, {"for": ["n = 1 in 4 formula units, Sr₃BaTi₄O₁₂", "n = 4 in 8 formula units, Sr₄Ba₄Ti₈O₂₄"], "about": "DFT in VASP at 0 K, in small ordered cells, from structures that the learned potential PET-MAD proposed. Each functional has its own relaxations, but for the hybrids and any G₀W₀, which are on the r²SCAN+rVV10 structures. Of the checks against measurements that bear on such cells, HSE06 passed 1 and missed none, as the members' records say. A doped cell is one arrangement in one shape of cell, either of which can decide the sign of a change."}], "members": [{"member": "n = 0", "note": "Its own record lists a doubt.", "r²SCAN+rVV10": 2.67, "PBEsol": 2.29, "LDA": 2.33, "HSE06": 3.83, "dielectric-dependent hybrid": 3.81}, {"member": "n = 1 in 4 formula units, Sr₃BaTi₄O₁₂", "note": "Its own record lists a doubt.", "r²SCAN+rVV10": 2.47, "PBEsol": 2.09, "LDA": 2.12, "HSE06": 3.61, "dielectric-dependent hybrid": 3.61}, {"member": "n = 4 in 8 formula units, Sr₄Ba₄Ti₈O₂₄", "note": "As the cell repeats, its added Ba atoms form an endless network of sites under 4 Å apart. Its own record lists a doubt.", "r²SCAN+rVV10": 2.34, "PBEsol": 1.94, "LDA": 1.92, "HSE06": 3.48, "dielectric-dependent hybrid": 3.52}], "agreement": {"margin": 0.02, "all methods": {"on_each_member's_sign": {"agree": 3, "disagree": 0}, "on_each_pair's_order": {"agree": 3, "disagree": 0}}, "PBEsol against r²SCAN+rVV10": {"on_each_member's_sign": {"agree": 3, "disagree": 0}, "on_each_pair's_order": {"agree": 3, "disagree": 0}, "mean_difference": -0.387, "mean_absolute_difference_as_percent_of_the_mean_size": 15.5, "mean_absolute_difference_in_changes_between_members_as_percent_of_their_mean_size": 6.1}, "LDA against r²SCAN+rVV10": {"on_each_member's_sign": {"agree": 3, "disagree": 0}, "on_each_pair's_order": {"agree": 3, "disagree": 0}, "mean_difference": -0.37, "mean_absolute_difference_as_percent_of_the_mean_size": 14.8, "mean_absolute_difference_in_changes_between_members_as_percent_of_their_mean_size": 24.2}, "HSE06 against r²SCAN+rVV10": {"on_each_member's_sign": {"agree": 3, "disagree": 0}, "on_each_pair's_order": {"agree": 3, "disagree": 0}, "mean_difference": 1.15, "mean_absolute_difference_as_percent_of_the_mean_size": 46.0, "mean_absolute_difference_in_changes_between_members_as_percent_of_their_mean_size": 6.1}, "dielectric-dependent hybrid against r²SCAN+rVV10": {"on_each_member's_sign": {"agree": 3, "disagree": 0}, "on_each_pair's_order": {"agree": 3, "disagree": 0}, "mean_difference": 1.15, "mean_absolute_difference_as_percent_of_the_mean_size": 46.3, "mean_absolute_difference_in_changes_between_members_as_percent_of_their_mean_size": 12.1}}}]}